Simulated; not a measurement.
{"subject": "A step of wet etching: the Si–Si bond of SiF₂–Si on an edge of a ten-atom cage cut from silicon and capped with H, as on a (100) face, attacked in water by water, with 3 further water molecules", "context": "The cluster is a free molecule that stands for one site of silicon, with no lattice to hold it. The etchant is met in rinses and every aqueous bath. Clusters and etchants are crossed systematically, so this needn't be a workable etch, and one step's rate isn't a film's etch rate.", "cluster_smiles": "F[Si:1]1(F)[SiH]2[SiH2][SiH]3[SiH2][SiH]([SiH2]2)[SiH2][SiH:2]1[SiH2]3", "etchant_smiles": "[OH2:3]", "numbered_atoms": "1 is the centre, 2 leaves it, and 3 or an atom like it attacks. Protons on N, O, S and halogens are free to move, so the names are of the starting forms.", "total_charge": 0, "method": {"search": "A learned potential (OrbMol-v2), with a correction for the solvent that we fitted to DFT, searched at random for the complexes, intermediates and saddles, with protons passing directly or by way of the other molecules. It kept only paths on which the named etchant breaks the named bond, though a water may bind the centre too, and which leave the cluster's other bonds whole. So an attack by another of the molecules, on another bond or on a capping group may be faster. Most of that search ran on a quicker network that we taught to copy the potential, which then refined the lowest. All structures are closed shells, so no path by way of radicals, or of the solid's own electrons and holes, was searched.", "structures_and_vibrations": "B3LYP-D4 in PySCF, in a C-PCM continuum of water with SMD's radii (but at least 2 Å for metals), then converged the lowest candidates, followed each saddle downhill to both its ends by relaxations in short steps, and gave the vibrations, by differences of its forces. Its basis is def2-SVP on H to F, and def2-TZVP on heavier atoms without the main groups' f functions, with diffuse functions on N, chalcogens and halogens. Every structure, vibration and energy here is from DFT or beyond. ", "energies": "Final energies are single points by PySCF, in the def2-TZVPD basis with density fitting, in SMD's continuum of water at 25 °C, with SMD18's radii for Br and I and at least 2 Å for each metal. Elements past Kr have def2's scalar-relativistic core potentials, and there is no other relativity, no spin–orbit coupling and no counterpoise correction. The second continuum is C-PCM, with 1.2 times the van der Waals radii (1.32 Å for H, and at least 2.4 Å for metals) and no surface tensions. The values in a vacuum are on the same structures. There most ions with two or more negative charges don't bind their last electrons, which only the basis holds in. CCSD(T) is a composite estimate of its basis limit in a vacuum, with ωB97M-V's solvation energy added: Hartree–Fock in quadruple zeta, MP2's correlation extrapolated from triple and quadruple zeta (both by PySCF), and Psi4's DLPNO-CCSD(T) less its local MP2 in triple zeta, with its normal cut-offs, but for a tight one on pairs and looser ones on triples. The bases are jun-cc-pV(n+d)Z for H, B to F and Al to Cl, cc-pwCVnZ for the d block, and aug-cc-pwCVnZ less its highest diffuse shell for the heavier p block, with core potentials from Cu on. The d block's outer cores and the heavier p block's d shells are correlated, and other cores are frozen. On 14 small reactions of ours, the local approximation was 0.014 eV (0.6% of their mean size) from canonical CCSD(T) on average, and at most 0.04 eV (3%), and bound every complex a little too weakly.", "charges_and_bond_orders": "Charges, Wiberg's bond orders (both in intrinsic atomic orbitals) and frontier levels are ωB97M-V's in SMD. Atoms are numbered by their lines in that point's own structure, and angles are in degrees.", "free_energies": "A free energy adds to each method's energy the zero-point and thermal terms of a rigid rotor and harmonic oscillator, with Grimme's free-rotor entropy for soft modes, at 1 mol/L. Each state is the lowest arrangement that was found for it, with no symmetry number or entropy of conformers, so values are for one bond. Changes of conformer and of hydrogen bonds, the moves of protons away from an intermediate's centre or within the reactants' and products' complexes, and a metal's uptake of water are all taken to be fast.", "barriers_and_rates": "The barrier is the largest rise in free energy along the path, from the separate reactants, their complex, or any intermediate that is reached before that rise's top. B3LYP-D4, with estimated thermal terms, judges which minima off the path are so reached. But where such a minimum seemed deep enough to raise the barrier, and its way in lay within about 30 kJ/mol of that top, ωB97M-V at 25 °C settles it for all methods. Every method's barrier is along the path that is lowest by ωB97M-V, which needn't be its own lowest. Rates are Eyring's, with no tunnelling or recrossing. The continuum is that of pure water at 25 °C at every temperature, which is a rough stand-in for a hot or concentrated bath, and its own entropy is counted in the energy. Bringing molecules together costs a gas's entropy here, so a barrier from the separate reactants probably grows too fast with temperature, by roughly 15 kJ/mol in 100 K, and these rates give no reliable activation energy."}, "known_errors": "These calculations missed their check against measurements, in every method. On 31 measured rates of molecules in water, ωB97M-V's barriers are 13 kJ/mol (17%) off on average, which is over a hundredfold in rate. It orders 49 of 53 clearly different pairs of molecules' rates rightly, but its differences are about as far off as the measured ones are large. Against 19 etch rates of Si, Ge and their compounds, each taken as one site's barrier, it's 27 kJ/mol (30%) off, and orders only 16 of 21 clear pairs rightly, so it doesn't predict selectivities. Its 22 activation energies are 30 kJ/mol (51%) too low on average. No molecule tested an oxidation, fluoride's attack on Si, or any bond of Si or Ge but Si–O, and nothing tested HfO₂, ZrO₂, a low-k film or any III–V compound but AlN. For Si–Si and Si–H bonds, ωB97M-V's barriers are 4 kJ/mol (5%) off on average against five etch rates of silicon, in baths with no oxidant. In our own tests, three new searches in place of the one, with an earlier and less thorough way of following them up, moved 102 barriers by 4 kJ/mol (6%) on average, 13 of them by over 10, and by at most 26. Converging and vibrating the structures again in a triple-zeta basis on every atom moved 21 smaller cases' barriers by 1.2 kJ/mol (1.4%) on average, and by at most 4. The forces leave out the grid's response. Adding it, on a finer grid, moved 34 structures' free energies by 0.3 kJ/mol on average (0.4% of a typical barrier), and by at most 3.", "separate_reactants": {"about": "The zero of every level is the cluster alone at 1 mol/L, and the etchant together with its waters at 13.8 mol/L, which is pure water's 55.3 shared among such clusters, each in the continuum.", "cluster": {"centre": "Si2", "centre's_charge": 1.21, "centre's_neighbours": [{"atoms": "Si2–Si11", "group": "SiH(Si)(Si), which leaves", "length_ang": 2.346, "bond_order": 0.93, "charge": -0.04}, {"atoms": "Si2–F1", "group": "F", "length_ang": 1.63, "bond_order": 0.63, "charge": -0.58, "hydrogen_bonds_accepted": 0, "angle_from_the_leaving_atom": 110}, {"atoms": "Si2–F3", "group": "F", "length_ang": 1.63, "bond_order": 0.63, "charge": -0.58, "hydrogen_bonds_accepted": 0, "angle_from_the_leaving_atom": 110}, {"atoms": "Si2–Si4", "group": "SiH(Si)(Si)", "length_ang": 2.348, "bond_order": 0.93, "charge": -0.04, "angle_from_the_leaving_atom": 115}], "highest_filled_eV": -9.272, "lowest_empty_eV": 0.209}, "etchant_with_its_waters": {"molecules": "4 H₂O", "highest_filled_eV": -11.552}}, "mechanism": "associative: the centre takes a new group, and the bond breaks afterwards", "lowest_path_found": [{"point": "the reactants' complex", "molecules": "Si₁₀H₁₄F₂ + 4 H₂O", "free_energy_at_25_C_kJ_per_mol": {"ωB97M-V": 25.6, "PBE0-D3(BJ)": 32.0, "r²SCAN-D4": 27.0, "LC-ωPBE-D3(BJ)": 28.2, "ωB97M-V in C-PCM": 30.1}, "energy_without_thermal_terms_by_ωB97M-V_kJ_per_mol": -26.0, "centre": "Si2", "centre's_charge": 1.2, "centre's_neighbours": [{"atoms": "Si2–Si11", "group": "SiH(Si)(Si), which leaves", "length_ang": 2.347, "bond_order": 0.93, "charge": -0.03}, {"atoms": "Si2–F1", "group": "F", "length_ang": 1.642, "bond_order": 0.6, "charge": -0.59, "hydrogen_bonds_accepted": 0, "angle_from_the_leaving_atom": 105}, {"atoms": "Si2–F3", "group": "F", "length_ang": 1.622, "bond_order": 0.64, "charge": -0.57, "hydrogen_bonds_accepted": 0, "angle_from_the_leaving_atom": 115}, {"atoms": "Si2–Si4", "group": "SiH(Si)(Si)", "length_ang": 2.348, "bond_order": 0.93, "charge": -0.03, "angle_from_the_leaving_atom": 115}]}, {"point": "saddle 1", "what": "Between the two ends of its descents, Si2–O14 forms and H31 moves from O14 to O13.", "unstable_mode_per_cm": "357i", "that_mode_mostly_changes": ["O14–H31", "O13–H31"], "free_energy_at_25_C_kJ_per_mol": {"ωB97M-V": 43.1, "PBE0-D3(BJ)": 43.0, "r²SCAN-D4": 38.2, "LC-ωPBE-D3(BJ)": 40.1, "ωB97M-V in C-PCM": 54.3}, "energy_without_thermal_terms_by_ωB97M-V_kJ_per_mol": -1.6, "centre": "Si2", "centre's_charge": 1.23, "centre's_neighbours": [{"atoms": "Si2–Si11", "group": "SiH(Si)(Si), which leaves", "length_ang": 2.367, "bond_order": 0.9, "charge": -0.03}, {"atoms": "Si2–F1", "group": "F", "length_ang": 1.674, "bond_order": 0.57, "charge": -0.58, "hydrogen_bonds_accepted": 1, "angle_from_the_leaving_atom": 128}, {"atoms": "Si2–F3", "group": "F", "length_ang": 1.746, "bond_order": 0.46, "charge": -0.65, "hydrogen_bonds_accepted": 0, "angle_from_the_leaving_atom": 89}, {"atoms": "Si2–Si4", "group": "SiH(Si)(Si)", "length_ang": 2.356, "bond_order": 0.9, "charge": -0.04, "angle_from_the_leaving_atom": 113}, {"atoms": "Si2–O14", "group": "OH", "length_ang": 1.865, "bond_order": 0.47, "charge": -0.8, "hydrogen_bonds_accepted": 1, "angle_from_the_leaving_atom": 93}], "other_changing_bonds": [{"atoms": "O13–H31", "length_ang": 1.148, "bond_order": 0.48}, {"atoms": "O14–H31", "length_ang": 1.277, "bond_order": 0.36}]}, {"point": "intermediate 1", "what": "an adduct", "molecules": "Si₁₀H₁₅OF₂⁻ + H₃O⁺ + 2 H₂O", "free_energy_at_25_C_kJ_per_mol": {"ωB97M-V": 26.7, "PBE0-D3(BJ)": 30.1, "r²SCAN-D4": 24.3, "LC-ωPBE-D3(BJ)": 26.4, "ωB97M-V in C-PCM": 41.3}, "energy_without_thermal_terms_by_ωB97M-V_kJ_per_mol": -28.5, "centre": "Si2", "centre's_charge": 1.22, "centre's_neighbours": [{"atoms": "Si2–Si11", "group": "SiH(Si)(Si), which leaves", "length_ang": 2.359, "bond_order": 0.89, "charge": -0.04}, {"atoms": "Si2–F1", "group": "F", "length_ang": 1.792, "bond_order": 0.41, "charge": -0.63, "hydrogen_bonds_accepted": 1, "angle_from_the_leaving_atom": 91}, {"atoms": "Si2–F3", "group": "F", "length_ang": 1.756, "bond_order": 0.45, "charge": -0.66, "hydrogen_bonds_accepted": 0, "angle_from_the_leaving_atom": 93}, {"atoms": "Si2–Si4", "group": "SiH(Si)(Si)", "length_ang": 2.359, "bond_order": 0.89, "charge": -0.02, "angle_from_the_leaving_atom": 114}, {"atoms": "Si2–O16", "group": "OH", "length_ang": 1.716, "bond_order": 0.67, "charge": -0.83, "hydrogen_bonds_accepted": 1, "angle_from_the_leaving_atom": 121}], "imaginary_modes_counted_as_real_per_cm": ["13i"]}, {"point": "saddle 2", "what": "Between the two ends of its descents, Si2–Si11 breaks.", "unstable_mode_per_cm": "77i", "that_mode_mostly_changes": ["Si2–Si11"], "free_energy_at_25_C_kJ_per_mol": {"ωB97M-V": 53.6, "PBE0-D3(BJ)": 56.6, "r²SCAN-D4": 53.3, "LC-ωPBE-D3(BJ)": 70.8, "ωB97M-V in C-PCM": 70.5}, "energy_without_thermal_terms_by_ωB97M-V_kJ_per_mol": 6.7, "centre": "Si2", "centre's_charge": 1.6, "centre's_neighbours": [{"atoms": "Si2–Si11", "group": "SiH(Si)(Si), which leaves", "length_ang": 3.388, "bond_order": 0.15, "charge": -0.42}, {"atoms": "Si2–F1", "group": "F", "length_ang": 1.632, "bond_order": 0.6, "charge": -0.59, "hydrogen_bonds_accepted": 0, "angle_from_the_leaving_atom": 171}, {"atoms": "Si2–F3", "group": "F", "length_ang": 1.617, "bond_order": 0.63, "charge": -0.58, "hydrogen_bonds_accepted": 0, "angle_from_the_leaving_atom": 80}, {"atoms": "Si2–Si4", "group": "SiH(Si)(Si)", "length_ang": 2.326, "bond_order": 0.92, "charge": -0.06, "angle_from_the_leaving_atom": 83}, {"atoms": "Si2–O15", "group": "OH", "length_ang": 1.659, "bond_order": 0.71, "charge": -0.86, "hydrogen_bonds_accepted": 1, "angle_from_the_leaving_atom": 73}]}, {"point": "intermediate 2", "what": "an intermediate with the bond broken and a new group on the centre", "molecules": "Si₁₀H₁₅OF₂⁻ + H₃O⁺ + 2 H₂O", "free_energy_at_25_C_kJ_per_mol": {"ωB97M-V": 46.3, "PBE0-D3(BJ)": 44.3, "r²SCAN-D4": 38.0, "LC-ωPBE-D3(BJ)": 63.3, "ωB97M-V in C-PCM": 60.8}, "energy_without_thermal_terms_by_ωB97M-V_kJ_per_mol": 2.7, "centre": "Si2", "centre's_charge": 1.65, "centre's_neighbours": [{"atoms": "Si2–Si11", "group": "SiH(Si)(Si), which leaves", "length_ang": 4.218, "bond_order": 0, "charge": -0.37}, {"atoms": "Si2–F1", "group": "F", "length_ang": 1.619, "bond_order": 0.63, "charge": -0.58, "hydrogen_bonds_accepted": 0, "angle_from_the_leaving_atom": 127}, {"atoms": "Si2–F3", "group": "F", "length_ang": 1.619, "bond_order": 0.63, "charge": -0.58, "hydrogen_bonds_accepted": 0, "angle_from_the_leaving_atom": 124}, {"atoms": "Si2–Si4", "group": "SiH(Si)(Si)", "length_ang": 2.325, "bond_order": 0.92, "charge": -0.08, "angle_from_the_leaving_atom": 77}, {"atoms": "Si2–O15", "group": "OH", "length_ang": 1.626, "bond_order": 0.78, "charge": -0.89, "hydrogen_bonds_accepted": 1, "angle_from_the_leaving_atom": 40}]}, {"point": "saddle 3", "what": "Between the two ends of its descents, H31 moves from O13 to Si11 and H32 moves from O15 to O13.", "unstable_mode_per_cm": "636i", "that_mode_mostly_changes": ["O13–H31", "Si11–H31"], "free_energy_at_25_C_kJ_per_mol": {"ωB97M-V": 52.3, "PBE0-D3(BJ)": 47.5, "r²SCAN-D4": 36.1, "LC-ωPBE-D3(BJ)": 66.8, "ωB97M-V in C-PCM": 65.3}, "energy_without_thermal_terms_by_ωB97M-V_kJ_per_mol": 15.9, "centre": "Si2", "centre's_charge": 1.65, "centre's_neighbours": [{"atoms": "Si2–Si11", "group": "SiH(Si)(Si), which leaves", "length_ang": 4.1, "bond_order": 0, "charge": -0.26}, {"atoms": "Si2–F1", "group": "F", "length_ang": 1.621, "bond_order": 0.62, "charge": -0.58, "hydrogen_bonds_accepted": 0, "angle_from_the_leaving_atom": 102}, {"atoms": "Si2–F3", "group": "F", "length_ang": 1.63, "bond_order": 0.61, "charge": -0.57, "hydrogen_bonds_accepted": 1, "angle_from_the_leaving_atom": 145}, {"atoms": "Si2–Si4", "group": "SiH(Si)(Si)", "length_ang": 2.329, "bond_order": 0.91, "charge": -0.08, "angle_from_the_leaving_atom": 85}, {"atoms": "Si2–O13", "group": "OH", "length_ang": 1.611, "bond_order": 0.82, "charge": -0.93, "hydrogen_bonds_accepted": 1, "angle_from_the_leaving_atom": 41}], "other_changing_bonds": [{"atoms": "Si11–H31", "length_ang": 1.908, "bond_order": 0.44}, {"atoms": "O13–H31", "length_ang": 1.168, "bond_order": 0.45}, {"atoms": "O13–H32", "length_ang": 1.559, "bond_order": 0.16}, {"atoms": "O15–H32", "length_ang": 1.021, "bond_order": 0.66}], "other_imaginary_modes_counted_as_real_per_cm": ["20i"]}, {"point": "the products' complex", "molecules": "Si₁₀H₁₆OF₂ + 3 H₂O", "free_energy_at_25_C_kJ_per_mol": {"ωB97M-V": -80.5, "PBE0-D3(BJ)": -59.4, "r²SCAN-D4": -77.4, "LC-ωPBE-D3(BJ)": -65.6, "ωB97M-V in C-PCM": -77.3}, "energy_without_thermal_terms_by_ωB97M-V_kJ_per_mol": -123.0, "centre": "Si2", "centre's_charge": 1.65, "centre's_neighbours": [{"atoms": "Si2–Si11", "group": "SiH₂(Si)(Si), which leaves", "length_ang": 4.293, "bond_order": 0, "charge": 0.22}, {"atoms": "Si2–F1", "group": "F", "length_ang": 1.619, "bond_order": 0.63, "charge": -0.58, "hydrogen_bonds_accepted": 0}, {"atoms": "Si2–F3", "group": "F", "length_ang": 1.62, "bond_order": 0.61, "charge": -0.58, "hydrogen_bonds_accepted": 0}, {"atoms": "Si2–Si4", "group": "SiH(Si)(Si)", "length_ang": 2.334, "bond_order": 0.91, "charge": -0.07}, {"atoms": "Si2–O15", "group": "OH", "length_ang": 1.613, "bond_order": 0.83, "charge": -0.91, "hydrogen_bonds_accepted": 1}]}], "barrier": {"at_25_C_kJ_per_mol": {"ωB97M-V": 53.6, "PBE0-D3(BJ)": 56.6, "r²SCAN-D4": 53.3, "LC-ωPBE-D3(BJ)": 70.8, "ωB97M-V in C-PCM": 70.5}, "range_over_the_methods_kJ_per_mol": 17.5, "that_range_as_percent_of_ωB97M-V's_barrier": 33, "by_ωB97M-V_it_runs": "from the separate reactants to saddle 2", "its_parts_by_ωB97M-V_kJ_per_mol": {"energy_in_a_vacuum": 74.3, "the_continuum": -67.7, "zero_point_energy": 2.6, "thermal_enthalpy": 0.1, "minus_T_times_entropy": 44.2}, "the_same_rise_by_the_structures'_B3LYP-D4_kJ_per_mol": 78.3}, "rates": [{"celsius": 25, "barrier_by_ωB97M-V_kJ_per_mol": 53.6, "log10_of_the_rate_per_second_in_pure_water": {"ωB97M-V": 3.4, "PBE0-D3(BJ)": 2.9, "r²SCAN-D4": 3.4, "LC-ωPBE-D3(BJ)": 0.4, "ωB97M-V in C-PCM": 0.4}}, {"celsius": 80, "barrier_by_ωB97M-V_kJ_per_mol": 62.8, "log10_of_the_rate_per_second_in_pure_water": {"ωB97M-V": 3.6, "PBE0-D3(BJ)": 3.1, "r²SCAN-D4": 3.6, "LC-ωPBE-D3(BJ)": 1.0, "ωB97M-V in C-PCM": 1.1}}, {"celsius": 160, "barrier_by_ωB97M-V_kJ_per_mol": 76.4, "log10_of_the_rate_per_second_in_pure_water": {"ωB97M-V": 3.7, "PBE0-D3(BJ)": 3.4, "r²SCAN-D4": 3.8, "LC-ωPBE-D3(BJ)": 1.7, "ωB97M-V in C-PCM": 1.7}}], "other_minima": [{"point": "intermediate 3", "what": "an adduct", "molecules": "Si₁₀H₁₆OF₂ + 3 H₂O", "free_energy_at_25_C_kJ_per_mol": {"ωB97M-V": 26.3, "PBE0-D3(BJ)": 34.6, "r²SCAN-D4": 31.5, "LC-ωPBE-D3(BJ)": 27.6, "ωB97M-V in C-PCM": 30.4}, "energy_without_thermal_terms_by_ωB97M-V_kJ_per_mol": -27.7, "centre": "Si2", "centre's_charge": 1.19, "centre's_neighbours": [{"atoms": "Si2–Si11", "group": "SiH(Si)(Si), which leaves", "length_ang": 2.352, "bond_order": 0.91, "charge": -0.03}, {"atoms": "Si2–F1", "group": "F", "length_ang": 1.65, "bond_order": 0.6, "charge": -0.59, "hydrogen_bonds_accepted": 0, "angle_from_the_leaving_atom": 121}, {"atoms": "Si2–F3", "group": "F", "length_ang": 1.705, "bond_order": 0.5, "charge": -0.64, "hydrogen_bonds_accepted": 0, "angle_from_the_leaving_atom": 95}, {"atoms": "Si2–Si4", "group": "SiH(Si)(Si)", "length_ang": 2.352, "bond_order": 0.91, "charge": -0.02, "angle_from_the_leaving_atom": 115}, {"atoms": "Si2–O15", "group": "OH₂", "length_ang": 2.069, "bond_order": 0.33, "charge": -0.72, "hydrogen_bonds_accepted": 0, "angle_from_the_leaving_atom": 88}]}], "net_reaction": {"about": "That bond's reaction with the neutral reagent, between separate molecules in the continuum with no explicit water, each at 1 mol/L but for water, which is pure. Against eight measured equilibria, ωB97M-V's net reactions are 28 kJ/mol (109%) too favourable for the four in which HF replaces a borate's OH, and 6 (47%) off on average for the rest.", "smiles": "F[Si]1(F)[SiH]2[SiH2][SiH]3[SiH2][SiH]([SiH2]2)[SiH2][SiH]1[SiH2]3 + O >> O[Si](F)(F)[SiH]1[SiH2][SiH]2[SiH2][SiH2][SiH2][SiH]([SiH2]2)[SiH2]1", "free_energy_at_25_C_kJ_per_mol": {"ωB97M-V": -83.0, "PBE0-D3(BJ)": -61.2, "r²SCAN-D4": -75.7, "LC-ωPBE-D3(BJ)": -68.6, "CCSD(T)": -74.5, "ωB97M-V in C-PCM": -85.5}, "energy_without_thermal_terms_by_ωB97M-V_kJ_per_mol": -106.7}, "other_saddles_or_held_points": {"about": "These are the structures' own B3LYP-D4 energies, with no thermal terms, above the reactants' complex. None is on the paths above.", "list": [{"between": ["intermediate 3", "intermediate 1"], "is_a_saddle": true, "energy_kJ_per_mol": 15.8, "changing_bonds_ang": ["O–H 1.16", "O–H 1.26"]}, {"between": ["the products' complex", "intermediate 3"], "is_a_saddle": true, "energy_kJ_per_mol": 70.2, "changing_bonds_ang": ["Si–Si 3.71", "Si–H 2.53", "O–H 1.03", "O–H 1.51"]}, {"between": ["intermediate 3", "intermediate 2"], "is_a_saddle": true, "energy_kJ_per_mol": 71.9, "changing_bonds_ang": ["Si–Si 3.49", "O–H 1.53", "O–H 1.02"]}]}, "starts_in_the_search": 9302, "series": ["A bond on an edge of a ten-atom cage cut from silicon and capped with H, as on a (100) face, in which what changes is the centre's groups", "Si–Si bonds of a centre with F in cages cut from silicon, in which what changes is the site", "SiF₂–Si on an edge of a ten-atom cage cut from silicon and capped with H, as on a (100) face with each etchant"], "structures_ang": {"the separate cluster": ["F -0.947 2.317 -2.902", "Si 0.099 1.956 -1.706", "F 1.223 3.128 -1.841", "Si 1.082 -0.136 -2.120", "Si -0.638 -1.732 -2.007", "Si -1.687 -1.630 0.091", "Si -0.101 -2.027 1.776", "Si 1.587 -0.398 1.684", "Si 2.649 -0.502 -0.408", "Si 0.638 1.725 2.015", "Si -0.984 2.141 0.367", "Si -2.651 0.487 0.412", "H 1.729 -0.119 -3.462", "H -0.054 -3.086 -2.210", "H -1.624 -1.478 -3.092", "H -2.758 -2.667 0.150", "H 0.496 -3.379 1.594", "H -0.765 -1.987 3.108", "H 2.594 -0.653 2.754", "H 3.726 0.521 -0.493", "H 3.261 -1.846 -0.592", "H 1.689 2.777 1.952", "H -0.007 1.783 3.355", "H -1.562 3.508 0.496", "H -3.341 0.531 1.730", "H -3.653 0.766 -0.652"], "the reactants' complex": ["F 3.068 -0.898 0.277", "Si 1.481 -0.800 -0.130", "F 1.347 -2.088 -1.107", "Si 1.273 1.271 -1.217", "Si 2.480 2.694 0.217", "Si 1.536 2.635 2.371", "Si -0.690 3.371 2.232", "Si -1.910 1.940 0.824", "Si -0.930 2.064 -1.307", "Si -1.873 -0.196 1.797", "Si 0.330 -0.988 1.906", "Si 1.551 0.471 3.292", "O -0.100 -4.253 -3.136", "O -1.261 -3.880 -0.650", "O -0.440 -1.608 -3.818", "O -1.371 -1.228 -1.276", "H 1.909 1.204 -2.563", "H 3.909 2.279 0.267", "H 2.421 4.093 -0.292", "H 2.311 3.546 3.263", "H -0.727 4.761 1.698", "H -1.299 3.383 3.592", "H -3.321 2.417 0.743", "H -1.737 1.392 -2.355", "H -0.849 3.510 -1.664", "H -2.779 -1.150 1.109", "H -2.355 -0.051 3.200", "H 0.405 -2.390 2.405", "H 0.930 0.523 4.644", "H 2.949 -0.017 3.443", "H -0.625 -4.887 -3.646", "H -0.520 -4.228 -2.240", "H -0.618 -4.005 0.063", "H -1.315 -2.899 -0.779", "H -0.264 -2.571 -3.672", "H 0.433 -1.204 -3.938", "H -1.055 -1.277 -2.213", "H -2.292 -0.936 -1.340"], "saddle 1": ["F -2.417 0.523 -2.042", "Si -0.935 0.113 -1.381", "F -1.138 -1.444 -2.145", "Si -0.867 -0.855 0.766", "Si -0.064 -3.043 0.501", "Si 2.026 -2.995 -0.579", "Si 3.527 -1.856 0.822", "Si 2.778 0.345 1.139", "Si 0.651 0.294 2.140", "Si 2.662 1.442 -0.936", "Si 1.203 0.298 -2.381", "Si 2.023 -1.883 -2.650", "O -2.766 2.793 0.513", "O -0.938 1.883 -0.793", "O -4.685 1.768 -0.983", "O -2.913 1.807 2.965", "H -2.205 -0.868 1.435", "H -1.025 -3.882 -0.267", "H 0.138 -3.707 1.822", "H 2.514 -4.393 -0.771", "H 3.628 -2.544 2.141", "H 4.889 -1.844 0.216", "H 3.727 1.077 2.030", "H 0.764 -0.377 3.467", "H 0.193 1.690 2.385", "H 2.136 2.822 -0.703", "H 4.024 1.576 -1.522", "H 1.165 1.012 -3.693", "H 1.225 -2.640 -3.653", "H 3.433 -1.861 -3.140", "H -1.877 2.365 -0.074", "H -0.100 2.304 -0.554", "H -5.298 1.167 -0.530", "H -2.918 0.836 2.950", "H -2.789 2.400 1.437", "H -4.057 1.186 -1.454", "H -2.131 2.039 3.492", "H -3.582 2.456 0.031"], "intermediate 1": ["F -1.305 1.534 -0.074", "Si 0.354 1.317 0.565", "F 1.992 1.259 1.197", "Si -0.542 0.475 2.578", "Si 0.976 -1.073 3.474", "Si 1.436 -2.744 1.887", "Si -0.575 -3.847 1.382", "Si -2.111 -2.326 0.463", "Si -2.528 -0.668 2.077", "Si -1.187 -1.485 -1.528", "Si 0.805 -0.347 -1.046", "Si 2.314 -1.884 -0.117", "O -2.072 2.469 -2.446", "O 1.915 2.908 -3.694", "O 0.065 3.839 -2.152", "O 0.583 2.981 0.213", "H -0.819 1.544 3.587", "H 2.241 -0.406 3.892", "H 0.416 -1.742 4.685", "H 2.397 -3.730 2.467", "H -0.316 -4.955 0.417", "H -1.143 -4.459 2.617", "H -3.381 -3.050 0.155", "H -3.077 -1.354 3.284", "H -3.583 0.266 1.594", "H -0.946 -2.644 -2.437", "H -2.165 -0.594 -2.213", "H 1.382 0.210 -2.309", "H 2.554 -3.033 -1.038", "H 3.636 -1.247 0.138", "H -2.019 1.780 -3.127", "H -1.916 2.002 -1.592", "H 2.765 3.366 -3.595", "H 2.096 1.984 -3.452", "H -0.797 3.330 -2.391", "H 0.809 3.485 -2.756", "H 1.457 3.298 0.489", "H 0.287 3.540 -1.194"], "saddle 2": ["F -1.755 -1.318 3.353", "Si -1.625 -1.096 1.741", "F -3.168 -1.286 1.295", "Si -0.768 1.053 1.503", "Si 1.378 1.083 0.546", "Si 1.449 1.388 -1.779", "Si 0.006 3.140 -2.371", "Si -2.198 2.536 -1.837", "Si -2.348 2.476 0.499", "Si -2.697 0.399 -2.665", "Si -1.285 -1.166 -1.629", "Si 0.721 -0.630 -2.726", "O 1.985 -0.884 3.992", "O 1.662 -2.853 2.381", "O -0.743 -2.452 1.375", "O 3.226 -2.682 0.355", "H -0.609 1.525 2.915", "H 2.100 2.192 1.237", "H 2.073 -0.180 0.915", "H 2.852 1.759 -2.138", "H 0.118 3.400 -3.835", "H 0.386 4.403 -1.674", "H -3.133 3.596 -2.327", "H -3.707 2.053 0.943", "H -2.105 3.834 1.067", "H -2.667 0.485 -4.161", "H -4.135 0.155 -2.324", "H -1.697 -2.397 -2.421", "H 0.753 -0.490 -4.218", "H 1.798 -1.625 -2.408", "H 2.540 -0.180 3.618", "H 1.129 -0.460 4.167", "H 2.293 -2.777 1.573", "H 1.821 -2.053 3.008", "H 0.726 -2.754 2.026", "H -0.604 -2.491 0.403", "H 3.404 -3.550 -0.043", "H 2.826 -2.154 -0.357"], "intermediate 2": ["F 0.469 -1.022 3.907", "Si -0.762 -0.792 2.880", "F -2.039 -1.225 3.776", "Si -0.912 1.435 2.230", "Si 1.175 2.112 1.369", "Si 1.274 2.287 -0.967", "Si -0.595 3.537 -1.637", "Si -2.518 2.224 -1.357", "Si -2.851 1.773 0.926", "Si -2.261 0.183 -2.487", "Si -0.635 -1.052 -1.328", "Si 1.266 0.168 -1.979", "O 3.317 -1.594 1.026", "O 1.016 -4.324 -1.085", "O -0.583 -1.901 1.705", "O 1.517 -3.403 1.260", "H -1.113 2.148 3.526", "H 1.458 3.445 1.973", "H 2.208 1.170 1.888", "H 2.519 3.052 -1.283", "H -0.465 3.916 -3.073", "H -0.687 4.802 -0.852", "H -3.714 2.993 -1.818", "H -3.722 0.576 1.093", "H -3.561 2.920 1.563", "H -2.007 0.494 -3.930", "H -3.599 -0.485 -2.457", "H -0.475 -2.236 -2.276", "H 1.480 0.399 -3.443", "H 2.534 -0.494 -1.523", "H 3.193 -1.162 0.162", "H 3.163 -0.889 1.677", "H 2.257 -2.692 1.171", "H 1.814 -4.453 -1.623", "H 0.497 -3.645 -1.560", "H -0.689 -1.586 0.708", "H 0.687 -2.892 1.516", "H 1.343 -3.785 0.320"], "saddle 3": ["F 0.709 1.310 3.640", "Si 0.254 0.084 2.683", "F -0.074 -1.092 3.763", "Si -1.697 0.619 1.529", "Si -1.949 -0.861 -0.288", "Si -1.204 -0.079 -2.376", "Si -1.955 2.127 -2.651", "Si -0.884 3.486 -1.065", "Si -1.785 2.915 1.023", "Si 1.450 3.229 -1.164", "Si 2.158 1.009 -0.829", "Si 1.130 -0.079 -2.638", "O 1.515 -0.420 1.817", "O 0.573 -3.915 3.297", "O 2.024 -2.917 1.419", "O 1.131 -3.634 -0.884", "H -2.786 0.330 2.508", "H -1.294 -2.150 0.074", "H -3.411 -1.132 -0.402", "H -1.861 -0.951 -3.398", "H -3.435 2.216 -2.491", "H -1.626 2.592 -4.029", "H -1.262 4.912 -1.308", "H -3.228 3.288 1.036", "H -1.124 3.662 2.129", "H 2.013 4.143 -0.122", "H 1.860 3.828 -2.474", "H 3.597 1.093 -1.286", "H 1.387 0.467 -4.007", "H 1.561 -1.513 -2.723", "H 1.770 0.149 0.830", "H 1.853 -1.918 1.548", "H 0.141 -3.113 3.644", "H -0.153 -4.478 2.983", "H 1.455 -3.384 2.131", "H 1.660 -3.184 0.498", "H 0.161 -3.679 -0.857", "H 1.327 -2.962 -1.561"], "the products' complex": ["F -2.177 -0.094 3.778", "Si -1.337 -0.169 2.396", "F -2.502 -0.519 1.326", "Si -0.443 1.936 1.930", "Si 1.773 1.967 1.137", "Si 2.057 1.689 -1.180", "Si 0.557 3.107 -2.300", "Si -1.643 2.490 -1.762", "Si -1.969 3.012 0.503", "Si -2.045 0.252 -2.360", "Si -0.402 -1.269 -1.648", "Si 1.755 -0.459 -2.075", "O -1.087 -3.978 1.491", "O 1.924 -1.725 1.415", "O -0.363 -1.446 2.550", "O 1.405 -4.159 0.332", "H -0.450 2.625 3.252", "H 2.246 3.349 1.436", "H 2.610 1.028 1.927", "H 3.453 2.128 -1.480", "H 0.779 3.001 -3.769", "H 0.783 4.524 -1.901", "H -2.595 3.336 -2.543", "H -3.352 2.680 0.943", "H -1.782 4.483 0.652", "H -2.084 0.216 -3.850", "H -3.385 -0.173 -1.867", "H -0.611 -2.571 -2.340", "H 1.931 -0.323 -3.549", "H 2.789 -1.407 -1.583", "H -0.934 -3.126 1.951", "H -1.238 -4.623 2.198", "H 2.664 -1.796 2.036", "H 1.844 -2.615 0.982", "H 0.562 -1.506 2.122", "H -0.535 -1.504 -0.194", "H 1.321 -4.170 -0.634", "H 0.479 -4.190 0.677"], "intermediate 3": ["F 1.591 1.785 1.880", "Si 0.478 1.388 0.728", "F 0.075 3.029 0.501", "Si -1.702 0.701 1.284", "Si -3.133 1.996 -0.052", "Si -2.582 1.703 -2.319", "Si -2.863 -0.566 -2.856", "Si -1.423 -1.881 -1.546", "Si -2.005 -1.553 0.706", "Si 0.782 -1.251 -2.059", "Si 1.107 1.005 -1.506", "Si -0.359 2.297 -2.806", "O 3.765 -0.797 0.876", "O 3.686 -1.163 3.671", "O 1.094 -0.544 1.141", "O 0.954 -1.145 3.707", "H -2.003 0.923 2.729", "H -4.549 1.568 0.134", "H -3.048 3.435 0.319", "H -3.505 2.523 -3.159", "H -2.571 -0.782 -4.302", "H -4.278 -0.971 -2.616", "H -1.620 -3.318 -1.902", "H -3.443 -1.920 0.856", "H -1.225 -2.455 1.596", "H 0.973 -1.441 -3.526", "H 1.762 -2.130 -1.368", "H 2.520 1.415 -1.758", "H -0.126 2.048 -4.258", "H -0.145 3.750 -2.562", "H 4.185 -0.001 0.512", "H 4.087 -1.529 0.325", "H 3.819 -1.003 2.711", "H 4.104 -0.409 4.113", "H 0.962 -0.808 2.102", "H 2.066 -0.672 0.984", "H 1.937 -1.188 3.823", "H 0.631 -2.039 3.898"]}, "run_times": ["search by a learned potential (OrbMol-v2) plus a model of solvation (38 atoms): 1,612 s on 32 vCPUs (AMD EPYC).", "convergence of saddles, with the descents to their ends, by B3LYP-D4 in C-PCM water, in PySCF, 8 runs (38 atoms): 1,032 to 4,253 s each on 32 vCPUs (AMD EPYC, Intel Xeon).", "relaxation of the lowest candidates by B3LYP-D4 in C-PCM water, in PySCF, 5 runs (38 atoms): 1,012 to 1,663 s each on 32 vCPUs (AMD EPYC, Intel Xeon).", "vibrations by B3LYP-D4 in C-PCM water, in PySCF, 18 runs (26 to 38 atoms): 917 to 2,814 s each on 32 vCPUs (AMD EPYC, Intel Xeon).", "search by a learned potential (OrbMol-v2) plus a model of solvation, 3 runs (12 to 29 atoms): 50 to 299 s each on 16 vCPUs (AMD EPYC, Intel Xeon).", "relaxation of the lowest candidates by B3LYP-D4 in C-PCM water, in PySCF, 2 runs (26 to 29 atoms): 85 to 748 s each on 16 vCPUs (AMD EPYC).", "relaxation of the lowest candidates by B3LYP-D4 in C-PCM water, in PySCF, 2 runs (3 to 12 atoms): 17 to 133 s each on 4 vCPUs (AMD EPYC).", "vibrations by B3LYP-D4 in C-PCM water, in PySCF, 2 runs (3 to 12 atoms): 7 to 235 s each on 4 vCPUs (AMD EPYC, Intel Xeon).", "search by a learned potential (OrbMol-v2) plus a model of solvation (3 atoms): 10 s on 4 vCPUs (AMD EPYC).", "def2-TZVPD single points in PySCF, in four functionals in SMD water, and in ωB97M-V also in C-PCM and a vacuum, 8 runs (38 atoms): 801 to 1,220 s each on 16 vCPUs (AMD EPYC).", "def2-TZVPD single points in PySCF, in four functionals in SMD water, and in ωB97M-V also in C-PCM and a vacuum, 2 runs (26 to 29 atoms): 649 to 900 s each on 8 vCPUs (AMD EPYC).", "def2-TZVPD single points in PySCF, in four functionals in SMD water, and in ωB97M-V also in C-PCM and a vacuum, 2 runs (3 to 12 atoms): 18 to 81 s each on 4 vCPUs (AMD EPYC)."]}